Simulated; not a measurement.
{"formula": "Na2Mg(CO3)2", "space_group": "R-3", "property": "the elastic constants, and the bulk, shear and Young's moduli", "method": {"name": "small strains, starting from the crystal as relaxed in rVV10", "program": "VASP 6.6.1", "run_in": "rVV10", "as_run": ["VASP strained the relaxed crystal, in rVV10."], "by_quantity": ["bulk modulus: rVV10, Hill's mean"], "in_general": "The cell is strained slightly along each independent direction, its atoms are relaxed, and the elastic constants are read from the stresses, in the ground state's own method and magnetic order. The moduli are Hill's means for a dense polycrystal at 0 K. They say how a perfect crystal gives at first, and nothing of when it yields or breaks. Our DFT code, VASP or ABINIT gives the forces and stresses, and our own scripts fit the constants to them. Outside our DFT code they also relax the atoms, and they correct VASP's stress for its cutoff."}, "notes": ["VASP strained the relaxed crystal, in rVV10."], "caution": "Some of these results are doubtful; see the notes after them.", "values": {"bulk_modulus_in_GPa": 75, "shear_modulus_in_GPa": 39, "Young's_modulus_in_GPa": 100}, "structure": {"cell": {"a": 4.961, "c": 16.368}, "sites": [["Na", "6c", 0, 0, 0.1976], ["Mg", "3a", 0, 0, 0], ["C", "6c", 0, 0, 0.4095], ["O", "18f", 0.0431, 0.4473, 0.2557]], "relaxed_in": "rVV10", "starting_structure": "a measured one from the Crystallography Open Database"}, "notes_on_the_results": {"notes": ["Elastic constants in GPa (atoms relaxed under strains of about 1%, x along a and y in the plane of a and b): C₁₁ = 179, C₁₂ = 49.4, C₁₃ = 34.3, C₃₃ = 105, C₄₄ = 23.6, C₁₄ = −12.8, C₁₅ = 4.8.", "A polycrystal, by Hill's mean: bulk modulus 74.7 GPa, shear modulus 39.0 GPa, Young's modulus 99.7 GPa, Poisson's ratio 0.28. The crystal is so anisotropic that the mean is only a rough guide, since Reuss's and Voigt's bounds put the shear modulus between 32.6 and 45.4 GPa."]}, "run_times": {"this_calculation": ["The learned potential PET-OMat, finite-difference Hessian to precondition DFT's relaxation, 5 runs (11 atoms): 8 to 9 s each on 4 vCPUs (Intel Xeon), summing to 42 s.", "VASP, rVV10 relaxation in a fixed cell for the elastic constants, 5 runs (11 atoms, 196 k-points): from 67 s (2 steps) to 3.6 min (3 steps) on 16 vCPUs, summing to 13 min.", "Together these used 3.6 vCPU-hours."]}}